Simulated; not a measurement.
{"material": "amorphous Zr₅₄Cu₄₆", "nominal_atomic_percent": {"Cu": 46.0, "Zr": 54.0}, "how_its_cells_were_made": "The learned potential PET-MAD-S 1.6 cooled 6 melts of about 100 atoms (starting temperature 1800 to 1900 K) at 14 to 15 K/ps, with its pressure corrected to DFT's, to 45% of their starting temperature, and then to 300 K in a few ps. VASP, in r²SCAN at one k-point, without spin, then relaxed each glass's atoms and volume at 0 K. So fast a quench leaves more disorder than a real glass has, and the composition may really crystallise or unmix.", "cell": "Number 3 of 6. One cell's values scatter about the glass's.", "atoms_in_the_cell": {"Cu": 46, "Zr": 54}, "structure": {"method": "A learned potential's quench, relaxed in r²SCAN by VASP.", "cubic_cell_side_angstrom": 12.14, "positions_angstrom": {"Cu": [[7.23, 4.26, 4.82], [2.0, 11.33, 4.88], [12.08, 2.85, 9.82], [4.24, 7.62, 1.08], [10.22, 4.38, 9.26], [7.62, 10.86, 0.91], [11.05, 5.65, 7.28], [5.56, 2.99, 3.16], [4.88, 1.92, 11.15], [7.28, 6.73, 4.27], [1.47, 2.58, 8.0], [0.54, 0.21, 7.23], [9.26, 2.01, 8.73], [4.1, 2.84, 1.08], [7.84, 1.05, 0.37], [1.06, 9.25, 4.03], [1.35, 8.52, 1.8], [10.25, 9.45, 9.94], [3.48, 4.11, 4.55], [7.17, 2.01, 10.17], [3.92, 7.09, 7.68], [9.54, 5.05, 12.07], [10.54, 1.96, 4.61], [4.86, 8.61, 10.61], [7.96, 4.47, 10.31], [5.33, 9.85, 0.72], [10.81, 8.34, 7.68], [8.79, 10.52, 2.99], [1.31, 7.52, 7.7], [6.35, 10.36, 3.38], [9.46, 7.36, 0.66], [3.39, 10.97, 9.94], [9.55, 7.23, 3.56], [2.71, 11.26, 7.45], [2.93, 8.86, 8.97], [0.57, 1.69, 3.43], [2.36, 6.15, 6.01], [9.75, 9.82, 0.22], [4.07, 5.16, 0.09], [1.95, 6.5, 0.61], [0.88, 4.89, 8.62], [11.92, 6.89, 9.37], [8.6, 2.14, 6.08], [5.04, 7.94, 3.62], [0.3, 9.89, 6.33], [11.27, 0.65, 9.41]], "Zr": [[6.7, 3.38, 0.48], [5.23, 5.46, 2.49], [3.4, 4.24, 7.49], [5.15, 10.09, 8.22], [0.62, 1.91, 0.37], [12.05, 11.24, 11.52], [3.29, 1.38, 3.19], [2.35, 1.6, 5.82], [1.02, 11.36, 2.09], [7.5, 3.98, 7.69], [3.05, 8.95, 5.96], [1.76, 0.71, 9.76], [5.29, 5.87, 5.74], [6.38, 6.98, 8.67], [8.96, 11.77, 10.44], [9.58, 9.16, 5.34], [9.32, 6.83, 9.84], [11.92, 8.04, 11.72], [8.22, 9.57, 8.06], [11.01, 9.15, 2.43], [4.41, 1.35, 8.46], [11.31, 11.59, 4.49], [8.54, 6.71, 6.69], [11.13, 2.87, 7.09], [8.06, 11.73, 5.17], [9.85, 4.77, 4.78], [8.11, 2.15, 3.23], [5.29, 4.31, 9.81], [6.52, 6.44, 11.86], [9.8, 2.49, 11.33], [2.63, 3.46, 10.67], [3.18, 0.26, 0.36], [5.86, 11.65, 10.88], [10.15, 0.18, 1.55], [7.51, 9.01, 11.04], [12.12, 4.91, 11.4], [6.34, 8.91, 5.7], [8.31, 5.21, 2.24], [7.13, 0.45, 7.91], [10.16, 11.7, 7.32], [11.98, 7.27, 5.35], [5.8, 0.4, 2.01], [3.67, 10.13, 2.87], [2.52, 6.83, 3.48], [10.78, 3.28, 2.15], [5.51, 2.4, 5.77], [11.71, 6.06, 2.38], [4.85, 11.66, 5.46], [7.34, 8.3, 2.08], [2.04, 4.17, 1.99], [0.69, 4.26, 4.84], [0.53, 9.9, 8.99], [2.86, 6.55, 10.19], [2.59, 9.42, 11.87]]}}, "density": {"method": "The volume that VASP's r²SCAN gave after the learned potential's quench.", "known_error": "Against 31 measured amorphous metals it was 3% high on average, and its root-mean-square error in a change was 9%.", "g_per_cm3": 7.28}, "resistivity": {"method": "Calculated by the Kubo–Greenwood formula, in r²SCAN without spin, by our plane-wave PAW DFT code, at 500 eV on a shifted 3×3×3 mesh. The formula's delta function is broadened to a half-width of 0.1 eV at 1/e of its height. The conductivity is averaged over the axes. The structure is VASP's relaxed one, with no thermal motion, so the temperature enters only by the Fermi function. Spin–orbit coupling, localisation beyond the cell, and a real sample's impurities, voids and surfaces are left out.", "known_error": "It narrowly missed our bar on 93 measured amorphous metals with under 40% of Mn, Fe and Co. It was about 10% low on average, and the root-mean-square error of the logarithm was 26% (32% among films), against 53% for one constant. By a split made afterwards, the 71 that are based on transition metals give 21% against 28%, with 83% of clearly different pairs in the right order, where our bar is 85%. All ten that measure over 300 µΩ cm came out at 0.4 to 0.7 of that. Only one of the 93 held nitrogen, and none was a boride or phosphide of an early transition metal.", "at_300_k_microohm_cm": 159.0, "at_other_broadenings_microohm_cm": {"0.05 eV": 156.0, "0.2 eV": 158.0, "0.4 eV": 156.0}, "notes_on_the_results": {"cautions": ["Among the checked alloys that were calculated at 100 to 200 µΩ cm, one constant did as well as this method (22%), so a small difference from another such alloy may not be real."]}}, "density_of_states": {"method": "Our sums over the same levels, in r²SCAN without spin, by our plane-wave PAW DFT code, each broadened by exp(−x²/s²) with s = 0.15 eV, and counting both spins.", "known_error": "It wasn't checked against measurements. A measured Sommerfeld coefficient is larger than the bare one, by the electrons' coupling to vibrations and spins.", "at_the_fermi_level_per_ev_and_atom": 0.83}, "run_times": ["r²SCAN ground state and Kubo–Greenwood sums in our DFT code (100 atoms): 335 s on 16 vCPUs (AMD EPYC)."]}